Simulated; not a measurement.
{"formula": "B", "space_group": "P4_2/nnm", "property": "relaxed structure and formation energy", "method": {"name": "r²SCAN", "program": "dft", "known_error": "On elements in our tests, it missed measured volumes by 1.5% on average. Its competing phases and elements may have used one too. Put on one zero, their energies agreed within 0.13 meV per atom in nine of ten, but about one magnetic run in fifty ended in another state."}, "notes": ["A learned potential took the relaxation's first steps, and DFT finished it. No distortion of lower symmetry was looked for, except any that an order of spins or orbitals brings, so the crystal may be unstable against one.", "The hull is built from a list of measured and predicted phases of these elements, in the same method. Most of those were relaxed by a learned potential and then loosely by DFT, which in a few left the potential's cell as it was.", "The states at the Fermi level are averaged over about 0.1 eV.", "A label such as B1 counts that element's sites, in the structure's order.", "A real form can lie above another if it is made at high pressure or temperature. DFT can also misrank two forms, as r²SCAN puts rutile above anatase, and hcp Co above bcc."], "values": {"formation_energy_eV_per_atom": 0.097, "energy_above_hull_meV_per_atom": 97, "cohesive_energy_eV_per_atom": 6.09, "band_gap_eV": 0.0, "states_at_fermi_level_per_eV_per_atom": 0.28, "unenhanced_sommerfeld_coefficient_mJ_per_K2_per_mol_of_atoms": 0.65, "density_g_per_cm3": 2.33, "volume_Å3_per_atom": 7.7, "magnetic_order": "none", "dimensions_of_bonding": 3, "is_polar": false, "nearest_neighbours_Å": {"B–B": 1.7}, "neighbours": {"B1": "4 B at 1.70 Å", "B2": "6 B (1 at 1.72, 3 at 1.73 and 2 at 1.80 Å)", "B3": "6 B at 1.70 to 1.82 Å", "B4": "6 B at 1.70 to 1.82 Å", "B5": "6 B at 1.79 to 1.86 Å"}}, "measured": ["Measured on B (phase not stated): band gap 1.55 eV (298 K).", "Measured on B (phase not stated): cohesive energy 560 kJ/mol (sublimation enthalpy).", "Measured on B (phase not stated): cohesive energy 561 kJ/mol (atomization enthalpy at 298 K).", "Measured on B (phase not stated): cohesive energy 590 kJ/mol, or 6.11 eV per atom (standard atomisation enthalpy).", "Measured: density 2.31 g/cm³ (tetragonal (50 atoms per cell)).", "Measured on B (amorphous): formation enthalpy 0.9 kcal/mol (298 K).", "Measured on B (amorphous): formation enthalpy 3.77 kJ/mol (298 K).", "Measured on B (amorphous): formation enthalpy 3.8 kJ/mol, or 0.0394 eV/atom (298 K).", "Measured: volume 7.68 Å³/atom (diffraction).", "Measured: volume 8.12 Å³/atom (297 K, diffraction)."], "structure": {"origin_choice": 2, "cell": {"a": 8.84, "c": 4.928}, "sites": [["B", "2a", 0.25, 0.75, 0.25], ["B", "8m", 0.0042, 0.9958, 0.1748], ["B", "8m", 0.1212, 0.8788, 0.3576], ["B", "16n", 0.0218, 0.6673, 0.8381], ["B", "16n", 0.0798, 0.1639, 0.6552]], "relaxed_in": "r²SCAN", "before_relaxation": {"source": "a calculated one from the Alexandria database", "space_group": "P4_2/nnm", "origin_choice": 2, "cell": {"a": 8.811, "c": 4.992}, "sites": [["B", "2a", 0.25, 0.75, 0.25], ["B", "8m", 0.0035, 0.9965, 0.1692], ["B", "8m", 0.1209, 0.8791, 0.3586], ["B", "16n", 0.022, 0.6672, 0.8417], ["B", "16n", 0.0798, 0.1637, 0.6531]]}}, "notes_on_the_results": {"notes": ["The formation energy is relative to α-rhombohedral B.", "Another structure of this formula, a measured one (COD 9017847) in space group R-3m, lies 97 meV per atom below the crystal. That structure has a formation energy of 0.000 eV per atom and 7.2 Å³ per atom, and is listed with 12 atoms in its primitive cell. On its own mesh of k-points, that structure's gap is 1.8 eV in r²SCAN.", "The relaxed crystal is itself among the listed phases, one from the Materials Project, and the Materials Project or the COD lists a sample in its space group.", "No moments survive from a start with parallel spins.", "Its Fermi level lies about 1.0 eV below a gap of about 0.6 eV, with 6 holes between them for every 50 atoms."]}, "run_times": {"relaxation_and_ground_state": ["The learned potential PET-MAD, first guess at the structure, which DFT may not use (50 atoms): 16 s on 4 vCPUs (AMD EPYC).", "r²SCAN single point (50 atoms, 24 k-points, spin-polarised): 21 s on 4 vCPUs (AMD EPYC).", "r²SCAN single point (50 atoms, 250 k-points): 10 s on 16 vCPUs (AMD EPYC).", "r²SCAN relaxation (50 atoms, 90 k-points, 8 steps): 14 s on 16 vCPUs (AMD EPYC).", "r²SCAN single point with band energies (50 atoms, 128 k-points, bands at 74 k-points): 17 s on 16 vCPUs (AMD EPYC).", "Together these used 13 vCPU-minutes."]}}